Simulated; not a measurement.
{"formula": "Ba2YMoO6", "space_group": "C2/m", "property": "band gap and magnetic moments under pressure", "method": {"name": "r²SCAN+U (U = 2.7 eV on Mo), from cells of slightly less and more volume with the shape and atoms relaxed, at 0 K", "program": "dft", "known_error": "In our tests of r²SCAN on nine mostly stiff crystals without moments, the gap's dE/d ln V was on average 1.0 eV from the measured one and its dE/dP 7 meV per GPa, though a soft crystal's error per GPa can be many times that, and those tests say nothing of a magnet's slopes."}, "notes": ["The remaining notes are on the crystal's structure and ground state.", "The gap in r²SCAN+U may be too narrow, but a U on Mo or W can also open a gap in a crystal that is really a metal.", "r²SCAN+U can choose the wrong magnetic order, or give one to a crystal that really has none.", "A U can give moments to a compound with one d electron that really has none, as it does the metal SrVO₃, and VO₂, whose ions really pair."], "caution": "Some of these results are doubtful; see the notes after them.", "values": {"gap_slope_with_pressure_meV_per_GPa": null, "gap_slope_with_log_volume_eV": null, "least_direct_gap_slope_with_log_volume_eV": null, "log_moment_slope_with_log_volume": 0.39, "hydrostatic_bulk_modulus_GPa": 143}, "structure": {"cell": {"a": 8.292, "b": 8.491, "c": 5.916, "beta": 134.4}, "sites": [["Ba", "4g", 0, 0.2511, 0], ["Y", "2c", 0, 0, 0.5], ["Mo", "2d", 0, 0.5, 0.5], ["O", "4h", 0, 0.2623, 0.5], ["O", "4i", 0.2496, 0, 0.4581], ["O", "4i", 0.2837, 0, 0.025]], "relaxed_in": "r²SCAN+U (U = 2.7 eV on Mo)", "starting_structure": "a calculated one from the Alexandria database"}, "ground_state": {"method": "r²SCAN+U", "program": "dft", "energy_above_hull_meV_per_atom": 0, "band_gap_eV": 0.9, "magnetic_order": "antiferromagnetic"}, "notes_on_the_results": {"notes": ["With 2% less and more volume (steps of 0.02 in ln V), and the shape and atoms relaxed, in the same magnetic order, the pressure changes by +2.99 and −2.74 GPa, which is a bulk modulus of 143 GPa. Each 1% of volume changes a by 0.33%, b by 0.30% and c by 0.37%, and the angles too.", "The r²SCAN+U gap changes by +4 meV when squeezed and by +6 meV when stretched. Those make no single slope. The squeezed side alone gives a dE/d ln V of −0.20 eV and the stretched side 0.31, and neither counts as a result.", "The least direct gap changes by +10 meV when squeezed and by +3 meV when stretched. Those make no single slope. The squeezed side alone gives a dE/d ln V of −0.49 eV and the stretched side 0.14, and neither counts as a result.", "The integral of the spin density's size, which is 0.11 μB per atom, changes by −0.80% when squeezed and by +0.74% when stretched, so d ln m/d ln V is 0.39.", "Its elastic constants didn't settle whether the structure is mechanically stable, and these results are for it with its symmetry kept."]}, "run_times": {"this_property": ["r²SCAN+U relaxation in a fixed cell, 9 runs (20 atoms, 150 k-points, spin-polarised): from 31 s (1 step) to 2.2 min (6 steps) on 16 vCPUs, summing to 12 min.", "r²SCAN+U single point with band energies, 3 runs (20 atoms, 150 k-points, bands at 54 k-points, spin-polarised): 27 to 38 s each on 16 vCPUs, summing to 95 s.", "Together these used 3.6 vCPU-hours."]}}